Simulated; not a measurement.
{"formula": "TmPtSb", "space_group": "F-43m", "property": "piezoelectric response", "method": {"name": "r²SCAN, from the Berry phases and stresses of strained cells, the Born charges and the vibrations at Γ, at 0 K", "program": "our DFT code", "known_error": "In our tests of r²SCAN on three crystals like wurtzite, d₃₃ was 2 to 20% from the measured one, and a soft crystal's coefficients, or those whose electrons' and atoms' parts largely cancel, can be much further off; none of those tests used our PAW files with 4f in the core."}, "notes": ["The coefficients are the independent ones of one domain, in Voigt's notation, with x along a and y in the plane of a and b. e is for a held strain, and d for a free crystal. Both change sign in the inverted crystal.", "The values leave out spin–orbit coupling.", "The remaining notes are on the crystal's structure and ground state.", "Tm is calculated as trivalent, with its 4f electrons held in the core, so their moment and levels are left out. Its PAW file is pslibrary's, regenerated with an added f projector that was set by agreement with VASP.", "Tm's empty 4f level may really lie below the conduction band, and narrow the gap.", "The ground state's band edges weren't searched for again with spin–orbit coupling, so its gap with that may be too wide. The ground state's two gaps alone don't show whether spin–orbit coupling has inverted the bands.", "With spin–orbit coupling a gap in r²SCAN is usually too narrow, unless the bands are inverted, so it needn't be nearer the real one than the gap without.", "The ground state's values with spin–orbit coupling are our DFT code's without it, plus the changes that VASP finds in r²SCAN, since our DFT code can't add it with our PAW files that hold 4f electrons in the core."], "caution": "Some of these results are doubtful; see the notes after them.", "structure": {"cell": {"a": 6.511}, "sites": [["Tm", "4a", 0, 0, 0], ["Pt", "4c", 0.25, 0.25, 0.25], ["Sb", "4b", 0.5, 0.5, 0.5]], "relaxed_in": "r²SCAN", "starting_structure": "a calculated one from the Materials Project"}, "values": {"largest_longitudinal_e_C_per_m2": null, "largest_longitudinal_d_pC_per_N": null, "largest_shear_d_pC_per_N": null, "size_of_hydrostatic_d_pC_per_N": null, "largest_longitudinal_g_mV_m_per_N": null, "largest_thickness_coupling_k2_percent": null, "largest_shear_thickness_coupling_k2_percent": null, "largest_clamped_film_e31f_C_per_m2": null, "largest_harvesting_figure_GPa": null, "e_C_per_m2": null, "d_pC_per_N": null}, "ground_state": {"method": "r²SCAN", "program": "our DFT code", "energy_above_hull_meV_per_atom": 0, "magnetic_order_without_4f_moments": "none"}, "notes_on_the_results": {"notes": ["The numbers that follow are only as calculated, and are too unsure to count as results. In r²SCAN the least direct gap is only 0.29 eV, under our limit of 0.3 eV, below which the response to a field may not be converged.", "Piezoelectric stress coefficient: e₁₄ = 0.37 C/m². Strain coefficient, for a free crystal, as calculated but too unsure to count: d₁₄ = 6.2 pC/N.", "Elastic constants, with the atoms free and no field: C₁₁ = 184, C₁₂ = 79.3 and C₄₄ = 59.9 GPa.", "The longitudinal e is largest in size along [111], at +0.43 C/m². Of that, +0.11 comes from the electrons with the atoms held, and +0.32 from the atoms' shifts, to which the vibration at 150 cm⁻¹ (50% Sb and 49% Tm, by kinetic energy) gives +0.22.", "A plate's most nearly longitudinal thickness vibration has a coupling k² of up to 0.5%, with the plate's normal along [111]. Along it, the static permittivity with the cell held is 20.2, and the stiffness against stretching is 194 GPa. A shear thickness vibration's k² is up to 1.3%, with the normal along [110]. Its motion is along (x, y, z) = (0.00, 0.00, 1.00), with an e of 0.37 C/m² in size and a stiffness at zero field of 59.9 GPa. The static permittivity along that normal is 20.2.", "In a film that its substrate holds in the plane, the transverse coefficient e₃₁,f, which is the charge on its faces for a stretch in the plane, is up to 0.41 C/m² in size, with the film's normal along (x, y, z) = (0.46, 0.46, 0.76). With that normal, e₃₁,f is −0.41 C/m² for a stretch along (x, y, z) = (0.71, −0.71, 0.00), against −0.21 for one across that. Of the −0.41, −0.10 comes from the electrons with the atoms held, and −0.31 from the atoms' shifts, to which the vibration at 150 cm⁻¹ (50% Sb and 49% Tm, by kinetic energy) gives −0.21. The harvesting figure e₃₁,f²/ε is up to 0.93 GPa, with the normal along (x, y, z) = (0.46, 0.46, 0.76), where the film's relative permittivity is 20.3.", "In size, the largest longitudinal d is 3.6 pC/N, along [111]. The largest voltage coefficient g of a plate with electrodes on its faces, which is d over the free crystal's permittivity, both along its normal, is 19.8 mV m/N, along [111]. The largest shear coefficient of any cut is 6.2 pC/N in size, with the field along [001], and the shear in the plane normal to the field. The crystal isn't polar, so an equal pressure on all sides gives no polarisation.", "The remaining notes are on the crystal's structure and ground state.", "Without spin–orbit coupling, a narrow gap in r²SCAN of a compound of Sb, Te, Hg or Tl can be too wide as well as too narrow."]}, "run_times": {"this_property": ["Our DFT code, r²SCAN DFPT Γ-point phonons, permittivity and Born charges with their ground state (3 atoms, 8×8×8 k-mesh, 10×10×10 non-uniform k-mesh for the field's response in a reduced basis): 2.1 min on 4 vCPUs (AMD EPYC).", "Our DFT code, r²SCAN single point with Berry-phase polarisation, 3 runs (3 atoms, 10×10×10 k-mesh): 16 to 37 s each on 4 vCPUs (AMD EPYC), summing to 87 s.", "Together these used 14 vCPU-minutes."]}}